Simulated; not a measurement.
{"formula": "Ba2RhSb", "space_group": "Amm2", "property": "Mössbauer parameters", "of": {"nucleus": "121Sb"}, "method": {"name": "r²SCAN+rVV10", "program": "dft", "known_error": "In our tests its isomer shifts missed 16 measured ones by 0.5 mm/s on average, and its quadrupole couplings missed 83 measured ones of various elements, three of them Sb's, by 10% in the median."}, "notes": ["The parameters are for atoms at rest. Velocities are for the γ ray of 37.13 keV. The coupling is eQVzz, for the ground level's tabulated quadrupole moment Q of −543 mb (Stone, IAEA, INDC(NDS)-0833, 2021).", "The isomer shift is against InSb, from the density at the nucleus by a straight line that is fitted to the measured shifts of 16 sites. In our tests that line put InSb itself at +0.47 mm/s, and not at zero. How well it ranks similar crystals hasn't been tested.", "Spin–orbit coupling is left out, which can move the gradients at and beside Sb. In our tests it moved some heavy elements' by next to nothing, and Bi's in Bi₂Se₃ by over half."], "structure": {"cell": {"a": 4.823, "b": 5.018, "c": 11.06}, "sites": [["Ba", "2a", 0, 0, 0], ["Ba", "2b", 0.5, 0, 0.294], ["Rh", "2a", 0, 0, 0.6997], ["Sb", "2b", 0.5, 0, 0.6009]], "relaxed_in": "r²SCAN+rVV10", "starting_structure": "a calculated one from the Alexandria database"}, "values": {"sites": {"Sb": {"isomer_shift_mm_per_s": 1.46, "quadrupole_coupling_mm_per_s": 2.74, "Vzz_1e21_V_per_m2": -6.24, "asymmetry": 0.28, "Vzz_axis": "along b"}}}, "ground_state": {"method": "r²SCAN+rVV10", "program": "dft", "energy_above_hull_meV_per_atom": 146, "magnetic_order": "none"}, "notes_on_the_results": {"notes": ["By Löwdin's projections, Sb's valence shell holds 1.46 s and 3.72 p electrons, of which the p orbital along the axis of Vzz holds 1.30 electrons, and the two across it 1.21 each on average. These counts move charge from anions to cations, so they compare only between sites with like neighbours, and to about 0.03 electron. In our tests an imbalance of under 0.2 electron followed the gradient poorly. In a few test crystals an s electron was worth about −19 mm/s of shift, and a p electron +1."]}, "run_times": {"this_property": ["r²SCAN+rVV10 single point with electric field gradients, 2 runs (4 atoms): 30 s (3,024 k-points) and 34 s (7,800 k-points) on 16 vCPUs.", "r²SCAN+rVV10 single point (4 atoms, 1,512 k-points): 20 s on 16 vCPUs (Intel Xeon).", "Together these used 22 vCPU-minutes."]}}